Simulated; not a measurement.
{"formula": "LaZr5", "space_group": "P-6m2", "property": "Bader charges", "method": {"name": "r²SCAN, with Bader's analysis of an all-electron density by linearised augmented plane waves (LAPW), on the structure that was relaxed by PAW", "program": "The DFT code, after a first analysis in the DFT code", "known_error": "LAPW is used since a first analysis by PAW showed a very flat density between the atoms. There a small change of the density can create, remove or multiply the electrons outside the atoms, and the DFT code warns that even a small error or strain can change an atom's charge by over 1 e. We give no figure for LAPW's own error, and these values are for one functional, one volume and one k-mesh, and for its default basis. A larger basis can still change or remove a faint maximum."}, "notes": ["Sites are numbered by element in the order of the structure's list, and are given only where an element's atoms differ by 0.05 e or more.", "A Bader charge is not an oxidation state: in a salt it's usually smaller, and in an alloy it also counts how the atoms share the space.", "Our own script averages the atoms' charges, and gives any maximum of the density on a bond between two like atoms of a non-metal or metalloid to those atoms.", "Electrons between the atoms, as in an electride, count as an atom's unless the density has a maximum there."], "structure": {"cell": {"a": 3.289, "c": 16.07}, "sites": [["La", "1a", 0, 0, 0], ["Zr", "1d", "1/3", "2/3", 0.5], ["Zr", "2g", 0, 0, 0.3403], ["Zr", "2h", "1/3", "2/3", 0.1848]], "relaxed_in": "r²SCAN", "starting_structure": "a calculated one from the Alexandria database"}, "values": {"mean_charges_e": {"La": 0.19, "Zr": 0.01}, "charges_of_unlike_sites_e": {"Zr1": -0.04, "Zr2": 0.14, "Zr3": -0.09}, "mean_basin_volumes_Å3": {"La": 27.6, "Zr": 24.3}, "electrons_outside_the_atoms_per_formula_unit": 0.24}, "ground_state": {"method": "r²SCAN", "program": "dft", "energy_above_hull_meV_per_atom": 96, "magnetic_order": "none"}, "notes_on_the_results": {"notes": ["The density has maxima away from the nuclei, whose 0.24 electrons per formula unit belong to no atom.", "Those maxima are faint: on the way to a nearby nucleus the density falls by at most 0.088%. The charges of a formula unit's atoms add up to the electrons outside the atoms, and so depend on them too.", "A run by PAW on the same build, with a cutoff of 700 eV, has 0.23 electrons per formula unit outside the atoms, and the same charges within 0.01 e."]}, "run_times": {"this_property": ["r²SCAN single point with Bader charges (6 atoms, 675 k-points): 41 s on 4 vCPUs (AMD EPYC).", "r²SCAN all-electron LAPW single point with Bader charges (6 atoms, 675 k-points): 3.5 min on 4 vCPUs (Intel Xeon).", "r²SCAN single point with Bader charges (6 atoms, 675 k-points, 700 eV cutoff): 42 s on 4 vCPUs (Intel Xeon).", "Together these used 20 vCPU-minutes."]}}